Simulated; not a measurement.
{"material": "amorphous Si₆₅B₃₅ oxynitride with 55% N", "nominal_atomic_percent": {"B": 14.4, "N": 32.38, "O": 26.49, "Si": 26.73}, "how_its_cells_were_made": "The learned potential PET-MAD-S 1.6 cooled 6 melts of about 100 atoms (starting temperature 3800 to 4300 K) at 100 to 120 K/ps, with its pressure corrected to DFT's, to 45% of their starting temperature, and then to 300 K in a few ps. VASP, in r²SCAN+rVV10 without spin, then relaxed each glass's atoms and volume at 0 K. Springs kept the hot anions from pairing. So fast a quench leaves more disorder than a real glass has, and the composition may really crystallise or unmix.", "caution": "Some of these results are doubtful; see the notes after them.", "cells": 6, "density": {"method": "The volume that VASP's r²SCAN+rVV10 gave after the learned potential's quench.", "known_error": "It was 4% from the measured density (root mean square) in 45 oxide glasses and dense films.", "g_per_cm3": 2.52}, "thermal_conductivity": {"method": "Calculated by the harmonic theory of Allen and Feldman, in r²SCAN+rVV10 without spin, by our plane-wave PAW DFT code. That relaxed each cell's atoms again at its volume, to 0.003 eV/Å, and found its force constants by perturbation theory, at 500 eV and Γ. They were interpolated to 4×4×4 wavevectors, with the long-ranged forces of the Born charges. A mode's diffusivity sums its couplings to the others by the heat flux, and we gave that sum's delta function a Gaussian's standard deviation of 1.9 to 2 meV, which is four spacings of the lower half of the modes. The modes have Bose–Einstein statistics, and the structure is frozen at every temperature. Anharmonicity, the long free paths of sound waves, any electrons' heat and a film's interfaces are left out.", "known_error": "It usually reads low, and it failed its check on films. For about 55 bulk oxide glasses at room temperature, it gave a median 0.8 of the measured value, and 0.65 to 1.1 for eight in ten. About a quarter of those were measured as diffusivities, which we multiplied by our own heat capacities. For 19 oxide and nitride films the median was 0.8 too, but that range was 0.5 to 1.6, and it predicted the changes between one laboratory's films no better than assuming none. In–Zn and In–Ga–Zn oxides read 0.45 to 0.75, and no oxide of Hf or Zr could be checked. Other temperatures are nearly unchecked, and the cold values can be much lower still, as Si₃N₄'s was at 100 K.", "numerical_tests": "In tests on three to fourteen oxide cells each, other k-points, a higher cutoff or HSE06 moved the value at 300 K by under 2%. Twice the atoms moved Al₂O₃'s by 2%, and SiO₂'s by −1 ± 8%. VASP's force constants, with our own sum, agreed within 3% in two cells.", "cautions": ["Some of these results are doubtful; see the notes after them."], "at_300_k_w_per_m_k": 1.02, "its_standard_error_over_the_cells": 0.04, "by_cell_at_300_k_w_per_m_k": {"1": 0.981, "2": 1.04, "3": 0.881, "4": 1.17, "5": 1.02, "6": 1.05}, "thermal_diffusivity_at_300_k_mm2_per_s": 0.545, "by_temperature_w_per_m_k": {"100 K": 0.405, "150 K": 0.624, "200 K": 0.792, "250 K": 0.922, "300 K": 1.02, "400 K": 1.17, "500 K": 1.26, "600 K": 1.32}, "notes_on_the_results": {"cautions": ["In cells 4, 5 and 6, halving or doubling the Gaussian changes the value at 100 K by 10 to 12%."]}}, "minimum_thermal_conductivity": {"method": "Cahill and Pohl's formula, for comparison, with the speeds of sound from Voigt's averages of VASP's r²SCAN+rVV10 elastic constants. For those a learned potential proposed how the ions follow a strain.", "known_error": "For about 75 oxides and nitrides, the value at 300 K was a median 1.0 times the measured one, and 0.7 to 1.6 for eight in ten. Such cells' Young's moduli average about a fifth under the measured ones, so the speeds are probably a tenth low.", "longitudinal_and_transverse_speeds_km_per_s": [8.18, 4.69], "at_300_k_w_per_m_k": 1.4, "at_high_temperature_w_per_m_k": 1.9}, "thermodynamics": {"method": "Our harmonic sums over the same r²SCAN+rVV10 modes of our DFT code, at constant volume.", "known_error": "They weren't checked against measurements. They leave out anharmonicity, expansion, the glass transition and the configurational entropy.", "heat_capacity_j_per_g_k": {"100 K": 0.207, "150 K": 0.361, "200 K": 0.504, "250 K": 0.632, "300 K": 0.743, "400 K": 0.916, "500 K": 1.04, "600 K": 1.12}, "vibrational_entropy_at_300_k_j_per_k_and_mole_of_atoms": 10.7, "zero_point_energy_mev_per_atom": 119.0}, "vibrations": {"method": "Our sums over the same harmonic r²SCAN+rVV10 modes and Allen–Feldman diffusivities of our DFT code, with the cells pooled. A participation ratio is 1 where all atoms share a mode's energy equally.", "known_error": "They weren't checked against measurements. In four cells of various glasses, VASP's wavenumbers agreed within about 5 cm⁻¹ (root mean square). So small a cell describes the lowest band poorly, and overstates a localised mode's participation ratio.", "columns": ["per cent of the modes", "their mean diffusivity in mm²/s", "per cent of the conductivity at 300 K", "their mean participation ratio at Γ", "per cent of the infrared intensity at Γ, by the Born charges of every cell"], "by_wavenumber_per_cm": {"0 to 100": [2.1, 1.396, 9.9, 0.35, 0.0], "100 to 200": [8.9, 0.763, 22.4, 0.42, 0.2], "200 to 300": [10.5, 0.659, 21.3, 0.44, 0.8], "300 to 400": [11.1, 0.569, 17.3, 0.46, 2.3], "400 to 500": [10.6, 0.466, 11.8, 0.44, 4.3], "500 to 600": [7.6, 0.375, 5.8, 0.4, 3.3], "600 to 700": [8.0, 0.324, 4.2, 0.35, 4.2], "700 to 800": [7.9, 0.271, 2.8, 0.33, 7.8], "800 to 900": [7.6, 0.23, 1.8, 0.28, 15.4], "900 to 1000": [6.7, 0.193, 1.0, 0.2, 13.6], "1000 to 1100": [6.2, 0.212, 0.8, 0.18, 13.1], "1100 to 1200": [4.4, 0.18, 0.3, 0.13, 9.8], "1200 to 1300": [3.3, 0.24, 0.3, 0.12, 10.4], "1300 to 1400": [3.0, 0.235, 0.2, 0.1, 8.7], "1400 to 1500": [1.1, 0.144, 0.0, 0.06, 2.7], "1500 to 1600": [0.4, 0.026, 0.0, 0.03, 0.9], "1800 to 1900": [0.2, 0.053, 0.0, 0.02, 1.6], "1900 to 2000": [0.2, 0.088, 0.0, 0.03, 1.0]}}, "dielectric_response": {"method": "Perturbation theory in r²SCAN+rVV10 by our DFT code, on a shifted 2×2×2 mesh, with the ions' part from the harmonic modes at Γ. One soft mode can dominate that part in a cell, so these are medians over every cell.", "known_error": "These weren't themselves checked against measurements. In 356 oxide cells both constants were a median 2% above those of a method in VASP, whose static constant erred by about 25% against measured oxides. That one was 1.6 to 1.8 times too high for five of nine films with much La or Zr, and only 0.4 to 0.6 of the four highest measured constants, those of Nb₂O₅, SrTa₂O₆, LaLuO₃ and a bismuth borate.", "electronic_dielectric_constant": 3.08, "static_dielectric_constant": 5.81, "mean_born_charges_e": {"B": 2.08, "N": -2.12, "O": -1.8, "Si": 3.25}}, "notes_on_the_results": {"caution": ["In these cells, as last relaxed in r²SCAN+rVV10 by our DFT code, boron has only two neighbours within 2 Å at 8 of 87 sites. The learned potential's fast quench often leaves such atoms, which a real glass needn't have. In r²SCAN+rVV10, cells with them typically have a harmonic mode at 1,800 to 2,100 cm⁻¹, which cells without them lack."]}, "run_times": ["r²SCAN+rVV10 relaxation, perturbation theory with a field and Allen–Feldman sums in our DFT code, 6 runs (97 to 102 atoms): 318 to 467 s each on 16 vCPUs (AMD EPYC)."]}